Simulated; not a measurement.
{"formula": "C8H18Cl2N6O4Pt", "space_group": "P-1", "property": "spin–orbit splittings at the band edges", "method": {"name": "r²SCAN with spin–orbit coupling", "program": "dft", "known_error": "In our tests on 11 semiconductors with no atom heavier than tellurium, r²SCAN's split-off energies were typically 5% under the measured ones (in Carrier and Wei, arXiv:cond-mat/0403409), while its gaps are usually too narrow, and its spin splittings have had only one test against measurement (Sakano et al., arXiv:1205.3005)."}, "notes": ["The bands, and so the gap, were made self-consistent with spin–orbit coupling, with no atom moved.", "The crystal has an inversion, which with time reversal keeps every level twofold, so no band's spins are split.", "Coordinates of k are in the reciprocal axes of the conventional cell.", "The remaining notes are on the crystal's structure and ground state.", "In a crystal of molecules, the gap in r²SCAN+rVV10 was typically 35 to 45% narrower than by G₀W₀ in our tests.", "With spin–orbit coupling a gap in r²SCAN+rVV10 is usually too narrow, so it needn't be nearer the real one than the gap without."], "values": {"r²SCAN_gap_without_the_coupling_eV": 3.29, "r²SCAN_gap_with_the_coupling_eV": 3.15, "valence_top_at": "zone-boundary point k = (0, 0.5, 0.5)", "conduction_bottom_at": "Γ", "valence_spin_splitting_meV": 0, "valence_spin_splitting_coefficient_α_eV_Å": 0, "conduction_spin_splitting_meV": 0, "conduction_spin_splitting_coefficient_α_eV_Å": 0}, "structure": {"cell": {"a": 6.866, "b": 6.919, "c": 8.932, "alpha": 74.18, "beta": 73.01, "gamma": 63.19}, "sites": [["Pt", "1a", 0, 0, 0], ["C", "2i", 0.1263, 0.3016, 0.7105], ["C", "2i", 0.2635, 0.9394, 0.4299], ["C", "2i", 0.3277, 0.3156, 0.589], ["C", "2i", 0.4239, 0.0135, 0.7773], ["O", "2i", 0.0665, 0.5654, 0.2919], ["O", "2i", 0.4433, 0.6338, 0.1659], ["N", "2i", 0.1972, 0.1172, 0.82], ["N", "2i", 0.4545, 0.1624, 0.1364], ["N", "2i", 0.5038, 0.1099, 0.6367], ["H", "2i", 0.1659, 0.1162, 0.4069], ["H", "2i", 0.2012, 0.8568, 0.3787], ["H", "2i", 0.244, 0.8853, 0.5582], ["H", "2i", 0.3066, 0.3363, 0.4683], ["H", "2i", 0.3541, 0.4553, 0.6008], ["H", "2i", 0.2859, 0.2191, 0.1639], ["H", "2i", 0.3076, 0.6063, 0.1957], ["H", "2i", 0.4312, 0.5072, 0.8432], ["H", "2i", 0.4768, 0.7772, 0.9756], ["Cl", "2i", 0.075, 0.7309, 0.8612]], "relaxed_in": "r²SCAN+rVV10", "starting_structure": "a measured one from the Crystallography Open Database"}, "ground_state": {"method": "r²SCAN+rVV10", "program": "dft", "energy_above_hull_meV_per_atom": 141, "magnetic_order": "none"}, "notes_on_the_results": {"notes": ["Without the coupling, the valence edge at the zone-boundary point k = (0, 0.5, 0.5) has three levels within 603 meV. With it, the second pair of levels there lies 361 meV lower than the first, and the third 791 meV lower. The closest fit to one threefold level has a split-off energy of 421 meV. That doesn't count as a value, since levels so far apart may be unrelated, and fit by chance.", "Without the coupling, the conduction edge isn't a threefold level that lies clear of the other bands, so it gets no split-off energy.", "The remaining notes are on the crystal's structure and ground state.", "Its volume ends 8% smaller than in the measured structure from which it began. The calculation leaves out thermal and zero-point expansion."]}, "run_times": {"this_property": ["r²SCAN single point, 2 runs (39 atoms): 4 s (32 k-points) and 8 s (120 k-points) on 16 vCPUs (AMD EPYC).", "r²SCAN single point with band energies, 2 runs (39 atoms, 32 k-points): 7 s (bands at 36 k-points) and 9 s (bands at 105 k-points) on 16 vCPUs (AMD EPYC).", "r²SCAN+SOC single point with band energies (39 atoms, 32 k-points, with a search for the band edges over many further k-points): 17 s on 16 vCPUs (AMD EPYC).", "Together these used 12 vCPU-minutes."]}}